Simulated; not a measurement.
{"formula": "CeZnGeO", "space_group": "P4/nmm", "property": "band gap", "method": {"name": "HSE06, without phonons or spin–orbit coupling", "program": "dft", "known_error": "In our tests HSE06 left no gap in two magnets that are measured to have one of about 1 eV or more."}, "notes": ["The calculation keeps the crystal's symmetry, so it could miss a gap that needs orbitals or charges to order, or atoms to pair.", "The remaining notes are on the crystal's structure and ground state.", "r²SCAN leaves the 4f electron of trivalent Ce at the Fermi level, which can make an insulator a metal. A partly filled 4f shell has several states in r²SCAN, and a calculation can end in one that is up to 0.1 eV per atom above the lowest.", "r²SCAN can give a metal moments that are too large, or that the real one lacks, and can choose the wrong order."], "caution": "Some of these results are doubtful; see the notes after them.", "values": {"band_gap_eV": 0.0, "sizes_of_the_largest_moments_within_atomic_spheres_μB": {"Ce": 0.83}}, "structure": {"origin_choice": 2, "cell": {"a": 3.985, "c": 8.784}, "sites": [["Ce", "2c", 0.25, 0.25, 0.3608], ["Zn", "2a", 0.75, 0.25, 0], ["Ge", "2c", 0.25, 0.25, 0.8194], ["O", "2b", 0.75, 0.25, 0.5]], "relaxed_in": "r²SCAN", "starting_structure": "a calculated one from the Alexandria database"}, "ground_state": {"method": "r²SCAN", "program": "dft", "energy_above_hull_meV_per_atom": 0, "band_gap_eV": 0.0, "magnetic_order": "antiferromagnetic"}, "notes_on_the_results": {"notes": ["The moments change markedly in HSE06: one on Ce is 0.83 μB and has turned over, against 0.49 μB in r²SCAN.", "HSE06's run for the gap ends with other moments than the ground state's: the net moment per formula unit goes from 0.00 to 0.66 μB.", "The remaining notes are on the crystal's structure and ground state.", "One compound that might be among its lowest competing phases, Ce₁₆O₂₇ (from the Materials Project, space group P1, with 86 atoms in its primitive cell), went uncalculated, so the energy above the hull may be too low."]}, "run_times": {"this_property": ["HSE06 single point with band energies, 2 runs (8 atoms, 147 k-points, bands at 11 k-points, spin-polarised): 9.8 to 16 min each on 16 vCPUs (AMD EPYC).", "PBEsol+U single point, 3 runs (8 atoms, 16 k-points, spin-polarised): 6 to 13 s each on 4 vCPUs (AMD EPYC), summing to 29 s.", "PBEsol+U search for the lowest filling of the orbitals (8 atoms, 16 k-points, spin-polarised, light settings): 10 s on 4 vCPUs (AMD EPYC).", "Together these used 6.8 vCPU-hours."]}}